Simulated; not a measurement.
{"formula": "Gd2FeCo2", "space_group": "Immm", "property": "electric field gradients and quadrupole couplings", "method": {"name": "r²SCAN", "program": "dft", "known_error": "In our tests on 74 crystals, none a known magnet or with a U, 83 quadrupole couplings lay typically 10% from the measured ones, but small ones can be far off, and in four salts with nearly degenerate d orbitals Fe's Mössbauer splittings were mostly 1.6 to 3 times too large."}, "notes": ["The gradients are for atoms at rest. Vzz is the tensor's principal value of largest size. A coupling is the size of eQVzz/h, for the isotope's tabulated quadrupole moment Q (Stone, IAEA, INDC(NDS)-0833, 2021).", "Spin–orbit coupling is left out, which can move the gradients at and beside Gd. In our tests it moved some heavy elements' by next to nothing, and Bi's in Bi₂Se₃ by over half.", "The gradient at Gd is less sure than the known error says: in our tests on three metals, Gd's was 0.4 to 1.6 times the measured one.", "The gradients are those of the magnetic state, whose order, uneven filling of the orbitals or slight distortion can give a site a gradient or an asymmetry that the structure's symmetry forbids. Where it makes a site's atoms differ, the largest is given. An NQR line leaves out the hyperfine field of that order, which would split it.", "The remaining notes are on the crystal's structure and ground state.", "r²SCAN puts the magnetic metals Cr, Fe and Co too low in energy beside many of their compounds, so one that has been made can seem unstable, most of all where that element is among its competing phases.", "r²SCAN can give a metal moments that are too large, or that the real one lacks, and can choose the wrong order."], "caution": "Some of these results are doubtful; see the notes after them.", "values": {"sites": {"Gd": {"Vzz_1e21_V_per_m2": -13.8, "asymmetry": 0.51, "isotope": "155Gd", "quadrupole_coupling_size_MHz": 423, "highest_NQR_line_MHz": 220}, "Fe": {"Vzz_1e21_V_per_m2": 5.96, "asymmetry": 0.81}, "Co": {"Vzz_1e21_V_per_m2": 4.48, "asymmetry": 0.07, "Vzz_axis": "along c", "isotope": "59Co", "quadrupole_coupling_size_MHz": 45.5, "highest_NQR_line_MHz": 9.75}}}, "structure": {"cell": {"a": 3.967, "b": 5.234, "c": 8.88}, "sites": [["Gd", "4i", 0, 0, 0.3016], ["Fe", "2b", 0, 0.5, 0.5], ["Co", "4g", 0, 0.262, 0]], "relaxed_in": "r²SCAN", "starting_structure": "a calculated one from the Alexandria database"}, "ground_state": {"method": "r²SCAN", "program": "dft", "energy_above_hull_meV_per_atom": 63, "magnetic_order": "ferrimagnetic"}, "notes_on_the_results": {"notes": ["By Löwdin's projections, Co's d orbitals hold 7.83 electrons, and dxy + dx²−y² − (dxz + dyz)/2 − dz² is 0.00, with z along the axis of Vzz. These counts move charge from anions to cations, so they compare only between sites with like neighbours, and to about 0.03 electron. A positive imbalance makes Vzz more positive, but uneven p orbitals, which aren't counted, often outweigh it.", "At Gd and Fe, a coarser mesh of k-points may change the gradient by up to a quarter, or by 0.04 × 10²¹ V/m² where it is small.", "Where the asymmetry is near 1, Vzz's sign and axis say little."]}, "run_times": {"this_property": ["r²SCAN single point with electric field gradients, 2 runs (5 atoms, spin-polarised): 62 s (2,048 k-points) and 2.5 min (6,144 k-points) on 16 vCPUs (Intel Xeon).", "r²SCAN single point (5 atoms, 1,080 k-points, spin-polarised): 3.0 min on 4 vCPUs (Intel Xeon).", "Together these used 69 vCPU-minutes."]}}